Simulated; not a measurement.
{"formula": "K3PbCd2F9", "space_group": "P-3m1", "property": "orbital make-up of the electronic states", "method": {"name": "r²SCAN, with Löwdin's projections of the states", "program": "our DFT code", "known_error": "In our tests on 61 crystals, our DFT code and VASP agreed within 0.05 eV on a centre and 1 point on a share nine times in ten, but another choice of orbitals often changes a share by 10 to 60% of itself, and typically moves a centre by 0.1 eV, or by 0.3 for an early metal's d and 0.7 for a metal's p."}, "notes": ["Our DFT code projects the states on free atoms' orbitals, made orthogonal by Löwdin's method, and our own script averages over energy, so counts and shares are approximate.", "A shell's centre is the mean energy of the middle 80% of its filled states, over all its element's atoms, and its marks are the means around their 10% and 90% points. Its count includes its share of the bonds, so a formally empty shell has one too.", "What a shell has below the lowest energy that is counted, as in the 2s bands of N, O and F, is left out, so its count can be short.", "In our tests against measurement (in arXiv:1505.05245 and arXiv:2007.11150), r²SCAN put the d states of Zn and Cd 1.6 to 3.2 eV too high.", "Energies are from the valence-band top, and states are counted down to −12 eV, or −17 for K 3p, Pb 6s and Cd 4d. A shell may have gaps between its marks, so its centre is a mean and needn't be a level. Weight in a distant band can pull a mark far out, and the centre too.", "The shares of the highest filled and the lowest empty state are means over any states that are degenerate with them. Those within 0.3 eV can differ, since a flatter band nearby can outweigh that state.", "These states are calculated without spin–orbit coupling, which would split Pb 6p.", "The remaining notes are on the crystal's structure and ground state.", "Without spin–orbit coupling, the gap in r²SCAN of a halide of Tl or Pb is typically about 10% too narrow.", "With spin–orbit coupling a gap in r²SCAN is usually too narrow, so it needn't be nearer the real one than the gap without."], "caution": "Some of these results are doubtful; see the notes after them.", "structure": {"cell": {"a": 6.235, "c": 8.236}, "sites": [["K", "1a", 0, 0, 0], ["K", "2d", "1/3", "2/3", 0.2591], ["Pb", "1b", 0, 0, 0.5], ["Cd", "2d", "1/3", "2/3", 0.8384], ["F", "3e", 0.5, 0, 0], ["F", "6i", 0.1624, 0.8376, 0.6987]], "relaxed_in": "r²SCAN", "starting_structure": "a calculated one from the Alexandria database"}, "values": {"filled_shells": {"K 3p": {"electrons_per_atom": 6.0, "centre_eV": -12.31, "lower_mark_eV": -12.5, "upper_mark_eV": -12.0}, "Pb 6s": {"electrons_per_atom": 1.9, "centre_eV": -4.64, "lower_mark_eV": -7.5, "upper_mark_eV": -0.3}, "Pb 6p": {"electrons_per_atom": 0.6, "centre_eV": -3.6, "lower_mark_eV": -5.5, "upper_mark_eV": -2.4}, "Cd 4d": {"electrons_per_atom": 9.9, "centre_eV": -6.13, "lower_mark_eV": -6.9, "upper_mark_eV": -3.4}, "F 2p": {"electrons_per_atom": 5.8, "centre_eV": -2.98, "lower_mark_eV": -5.0, "upper_mark_eV": -2.1}}, "shares_within_0.3_eV_of_the_valence_band_top_percent": {"F 2p": 61, "Pb 6s": 30, "Cd 4d": 6, "the rest": 3}, "shares_within_0.3_eV_of_the_conduction_band_bottom_percent": {"Pb 6p": 9, "F 2p": 6, "Pb 6s": 1, "the rest": 83}, "shares_of_the_highest_filled_state_percent": {"F 2p": 62, "Pb 6s": 28, "Cd 4d": 9, "the rest": 1}, "shares_of_the_lowest_empty_state_percent": {"Pb 6p": 10, "F 2p": 4, "the rest": 86}}, "ground_state": {"method": "r²SCAN", "program": "our DFT code", "energy_above_hull_meV_per_atom": 53, "magnetic_order": "none"}, "notes_on_the_results": {"notes": ["The highest energy at which K 3p holds most of the states is −11.99 eV, and the next band begins 4.40 eV above that.", "The rest of the states lies in shells that aren't named, such as most elements' outer s, or in no orbital, as between the atoms. At the conduction-band bottom it is so large that the named shells are a poor description. Most metals' empty p shells aren't projected on, so their neighbours' counts and shares take in part of that weight."]}, "run_times": {"this_property": ["Our DFT code, r²SCAN single point with density of states (15 atoms, 75 k-points, 847-point k-mesh for the density of states): 28 s on 16 vCPUs (Intel Xeon)."]}}